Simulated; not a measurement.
{"formula": "Rh5IrB4", "space_group": "C2/m", "property": "Bader charges", "method": {"name": "r²SCAN, with Bader's analysis of the density", "program": "our DFT code", "known_error": "In our tests on over 100 crystals, our DFT code's and VASP's mean charges of an element differed by 0.01 e in the median, and by about 0.3 e at most, in perchlorates, where our DFT code's match a calculation with all the electrons."}, "notes": ["Sites are numbered by element in the order of the structure's list, and are given only where an element's atoms differ by 0.05 e or more.", "A Bader charge is not an oxidation state: in a salt it's usually smaller, and in an alloy it also counts how the atoms share the space.", "Our own script averages the atoms' charges, and gives any maximum of the density on a bond between two like atoms of a non-metal or metalloid to those atoms.", "Electrons between the atoms, as in an electride, count as an atom's unless the density has a maximum there.", "The values leave out spin–orbit coupling."], "caution": "The crystal's structure or ground state is in some doubt; see the notes after the results.", "structure": {"cell": {"a": 13.981, "b": 2.918, "c": 5.596, "beta": 100.71}, "sites": [["Rh", "2a", 0, 0, 0], ["Rh", "4i", 0.3244, 0, 0.4204], ["Rh", "4i", 0.3252, 0, 0.921], ["Ir", "2c", 0, 0, 0.5], ["B", "4i", 0.1352, 0, 0.3113], ["B", "4i", 0.4343, 0, 0.2187]], "relaxed_in": "r²SCAN", "starting_structure": "a calculated one from the Alexandria database"}, "values": {"mean_charges_e": {"Rh": -0.12, "Ir": -0.17, "B": 0.2}, "charges_of_unlike_sites_e": {"Rh1": 0.02, "Rh2": -0.12, "Rh3": -0.2}, "mean_basin_volumes_Å3": {"Rh": 14.2, "Ir": 15.0, "B": 6.5}}, "ground_state": {"method": "r²SCAN", "program": "our DFT code", "energy_above_hull_meV_per_atom": 39, "magnetic_order": "none"}, "notes_on_the_results": {"notes": ["The remaining notes are on the crystal's structure and ground state.", "The crystal's relaxation moved far from the starting structure."]}, "run_times": {"this_property": ["Our DFT code, r²SCAN single point with Bader charges (10 atoms, 864 k-points): 19 s on 16 vCPUs (AMD EPYC)."]}}